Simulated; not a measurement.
{"formula": "Ag3Cd2RuO6", "space_group": "C2/m", "property": "Bader charges", "method": {"name": "r²SCAN, with Bader's analysis of the density", "program": "our DFT code", "known_error": "In our tests on over 100 crystals, our DFT code's and VASP's mean charges of an element differed by 0.01 e in the median, and by about 0.3 e at most, in perchlorates, where our DFT code's match a calculation with all the electrons."}, "notes": ["A Bader charge is not an oxidation state: in a salt it's usually smaller, and in an alloy it also counts how the atoms share the space.", "Our own script averages the atoms' charges, and gives any maximum of the density on a bond between two like atoms of a non-metal or metalloid to those atoms.", "The remaining notes are on the crystal's structure and ground state.", "A non-collinear magnetic order, of which none was calculated, may be lower.", "r²SCAN can choose the wrong magnetic order, or give one to a crystal that really has none."], "caution": "The crystal's structure or ground state is in some doubt; see the notes after the results.", "values": {"mean_charges_e": {"Ag": 0.54, "Cd": 1.33, "Ru": 2.15, "O": -1.07}, "mean_basin_volumes_Å3": {"Ag": 21.2, "Cd": 14.3, "Ru": 9.8, "O": 12.2}}, "structure": {"cell": {"a": 5.681, "b": 9.861, "c": 6.569, "beta": 107.57}, "sites": [["Ag", "2a", 0, 0, 0], ["Ag", "4g", 0, 0.3504, 0], ["Cd", "4h", 0, 0.1666, 0.5], ["Ru", "2d", 0, 0.5, 0.5], ["O", "4i", 0.151, 0, 0.3285], ["O", "8j", 0.084, 0.3553, 0.3292]], "relaxed_in": "r²SCAN", "starting_structure": "a calculated one from the Alexandria database"}, "ground_state": {"method": "r²SCAN", "program": "our DFT code", "energy_above_hull_meV_per_atom": 0, "magnetic_order": "antiferromagnetic"}, "notes_on_the_results": {"notes": ["The remaining notes are on the crystal's structure and ground state.", "Without a U, the gap in r²SCAN of a compound with moments on an open d shell can be several times too narrow.", "The ground state leaves out spin–orbit coupling, which is strong on Ru, and can change or remove the moments, and with them the order and any gap."]}, "run_times": {"this_property": ["Our DFT code, r²SCAN single point with Bader charges (24 atoms, 120 k-points, spin-polarised): 79 s on 16 vCPUs (Intel Xeon)."]}}